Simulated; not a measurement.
{"formula": "LiInSn", "space_group": "F-43m", "property": "Mössbauer parameters", "of": {"nucleus": "119Sn"}, "method": {"name": "r²SCAN", "program": "dft", "known_error": "In our tests its isomer shifts missed 27 measured ones by 0.12 mm/s on average, and its splittings were typically a quarter off, and too large for tin(II)."}, "notes": ["The parameters are for atoms at rest. Velocities are for the γ ray of 23.87 keV.", "The isomer shift is against CaSnO₃ or SnO₂, from the density at the nucleus by a straight line that is fitted to the measured shifts of 27 sites. How well it ranks similar crystals hasn't been tested.", "The values leave out spin–orbit coupling.", "The remaining notes are on the crystal's structure and ground state.", "A real form can lie above another if it is made at high pressure or temperature. DFT can also misrank two forms, as r²SCAN puts rutile above anatase, and hcp Co above bcc."], "caution": "The crystal's structure or ground state is in some doubt; see the notes after the results.", "values": {"sites": {"Sn": {"isomer_shift_mm_per_s": 1.99, "quadrupole_splitting_mm_per_s": 0}}}, "structure": {"cell": {"a": 6.713}, "sites": [["Li", "4a", 0, 0, 0], ["In", "4c", 0.25, 0.25, 0.25], ["Sn", "4b", 0.5, 0.5, 0.5]], "relaxed_in": "r²SCAN", "starting_structure": "a measured one from the Crystallography Open Database"}, "ground_state": {"method": "r²SCAN", "program": "dft", "energy_above_hull_meV_per_atom": 36, "magnetic_order": "none"}, "notes_on_the_results": {"notes": ["By Löwdin's projections, Sn's valence shell holds 1.31 s and 2.85 p electrons. These counts move charge from anions to cations, so they compare only between sites with like neighbours, and to about 0.03 electron. In a few test crystals an s electron was worth about +3.6 mm/s of shift, and a p electron −0.4.", "The remaining notes are on the crystal's structure and ground state.", "The crystal lies 36 meV per atom above another structure of this formula, one from the Materials Project in space group F-43m too but with its atoms arranged differently.", "The ground state's bands, in r²SCAN, touch or overlap only slightly, and that functional can close a real gap."]}, "run_times": {"this_property": ["r²SCAN single point with electric field gradients, 2 runs (3 atoms): 10 s (17×17×17 k-mesh) and 19 s (24×24×24 k-mesh) on 4 vCPUs (AMD EPYC).", "r²SCAN single point (3 atoms, 14×14×14 k-mesh): 6 s on 4 vCPUs (AMD EPYC).", "Together these used 2.3 vCPU-minutes."]}}